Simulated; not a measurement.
{"formula": "Rb6ZrF12", "space_group": "R-3", "property": "magnetic ordering temperature, exchange couplings and magnons", "method": {"name": "r²SCAN linear response, with a classical Monte Carlo", "program": "The DFT code and UppASD 6.0.2", "known_error": "Our tests had too few crystals with such spins to give its error, but a weak ferromagnet's temperature can be over ten times too high."}, "notes": ["These values belong to the calculated collinear order, which may well not be the real one, and another order would have others.", "The spins are turned slightly, with all the electrons free to relax, and the energy is mapped on E = −Σ J e·e over pairs of unit vectors, so a positive J favours parallel spins.", "The response is on a k-mesh of 250 points, with 202 empty bands and a smearing of 0.1 eV.", "The Curie–Weiss temperature is much rougher than an ordering temperature, and can have the wrong sign where couplings compete.", "An element's sites are numbered as they come in the structure.", "The remaining notes are on the crystal's structure and ground state.", "r²SCAN can give a metal moments that are too large, or that the real one lacks, and can choose the wrong order."], "caution": "Some of these results are doubtful; see the notes after them.", "values": {"curie_temperature_K": null}, "structure": {"cell": {"a": 11.626, "c": 10.828}, "sites": [["Rb", "18f", 0.0681, 0.4773, 0.3173], ["Zr", "3a", 0, 0, 0], ["F", "18f", 0.0427, 0.1616, 0.8971], ["F", "18f", 0.0742, 0.2551, 0.3925]], "relaxed_in": "r²SCAN", "starting_structure": "a calculated one from the Alexandria database"}, "ground_state": {"method": "r²SCAN", "program": "dft", "energy_above_hull_meV_per_atom": 70, "magnetic_order": "ferromagnetic", "kind_of_order_is_decided_in_this_method": false}, "notes_on_the_results": {"notes": ["None of the figures below is given as a value, since its spins lie on molecules or small clusters, whose atoms turn together, and the model takes each atom for a spin of its own.", "No d or f shell in it has a moment of over 0.25 μB, so the model takes the atoms with the largest moments for its spins. Such moments needn't act as rigid spins, so its temperatures may be far off.", "An oxide or a halide without a gap is often a false metal, whose couplings can be far from the real crystal's.", "In this calculation it is a metal. Its spins are F2 0.33 μB, with what they induce around them.", "The chief couplings in meV, each with the first atom's number of such neighbours: F2–F2 +118.8 (1 at 2.38 Å), +0.6 (2 at 3.52 Å), +0.7 (2 at 5.41 Å).", "All of one atom's couplings add up to: F2 +120 meV. The model fades them out between 7 and 14 Å, and each sum is of the faded ones, though the chief couplings are given whole.", "In the model this order is stable against every small turn, so no spiral, canting or other order lies lower.", "In a classical Monte Carlo (UppASD) it is disordered even at a twenty-fifth of the 465 K of mean field, so no ordering temperature or magnons are given. Its couplings of over a twentieth of the strongest join the spins only into small groups. The Curie–Weiss temperature is +465 K.", "The remaining notes are on the crystal's structure and ground state.", "The magnetic order is undecided, since the lowest states are too close to rank with confidence.", "The ground state's Fermi level lies less than 0.1 eV above a gap of about 1.1 eV, with 1 electron between them for every 19 atoms, and less than 0.1 eV below a gap of about 5.5 eV, with 2 holes between them for every 19 atoms. The crystal's carriers and moments are those of holes in its anions' p bands. A functional without exact exchange spreads such holes too far, and so can a hybrid on the same symmetric structure. A real crystal would probably trap them, on single anions or in bonds between two, and not be a magnetic metal."]}, "run_times": {"this_property": ["r²SCAN single point (19 atoms, 54 k-points, spin-polarised, light settings): 7 s on 16 vCPUs (Intel Xeon).", "r²SCAN single point with exchange couplings (19 atoms, 250 k-points, spin-polarised): 19 min on 16 vCPUs (AMD EPYC).", "UppASD, classical Heisenberg Monte Carlo temperature scan with the model's ground state and spin waves (6 spins and 483 couplings per cell, supercells of some thousands of spins): 7 s on 16 vCPUs (AMD EPYC).", "Together these used 5.2 vCPU-hours."]}}